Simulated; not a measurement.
{"fragment": "Mo(C2H5)F5", "formula": "MoC2H5F5", "face": "Mo(110)", "about": "Part of a network of reactions for the thermal atomic layer deposition of Mo on itself. The slab was cut from the crystal at rev-vdW-DF2's lattice (a = 3.149 Å), and is 6.7 Å thick, with its lowest 50% of atoms held. In rev-vdW-DF2's tests of this slab with Cl, CO and an adatom, a finer k-mesh than the energies' moved an energy of adsorption by up to 0.03 eV (1.5%), a wider cell (where the site was the same) by 0.02 eV (0.8%), and more held layers by 0.02 eV (0.9%), where the percentages are of those energies' mean size. ", "method": "Plane-wave PAW DFT. rev-vdW-DF2 made the structures and vibrations, from starts that learned potentials proposed, and r²SCAN+rVV10, optB88-vdW and RPBE are single points on those structures. optB88-vdW is close kin to rev-vdW-DF2, so their agreement shows little, and RPBE has no dispersion, so it binds large fragments too weakly. A star marks what is adsorbed. Each fragment is alone in its cell on a clean face, where a film that grows is crowded and rough. Energies are electronic, with no zero-point energy unless they say so. The slab is Mo64, with its lowest 32 atoms held, in a cell of 1.12 nm² by 25 Å, with a dipole correction. Its k-mesh is 2×2 shifted for structures and 3×3 for energies, which are extrapolated from a Gaussian smearing of 0.2 eV. Each energy had a search for lower electronic states. rev-vdW-DF2's also tested for a magnet, and the other methods have spin only where it found one. Free molecules and solids were relaxed in rev-vdW-DF2 too, in cells and meshes of their own, and each method has one cutoff for them and the slab. Atoms count as bonded within 1.22 times the sum of their covalent radii plus 0.1 Å, and hollows of different stacking aren't told apart. Wavenumbers are with the slab held still, so by the reduced mass the stretch of a bond to one of its atoms is too low, by up to about half where that atom is much the lighter.", "search": "The learned potential PET-MAD relaxed 112 starts, which were made by docking it at random sites. It then tried 96 changes to the lowest. Another learned potential relaxed 144 more starts. DFT relaxed 5 of the proposed structures.", "known_errors": ["Against 9 binding energies of H, O and small molecules on Ru, Rh and Ir, derived from measurements, the mean absolute error was 0.33 eV (29% of the mean size) in rev-vdW-DF2, 0.49 (43%) in r²SCAN+rVV10, 0.33 (29%) in optB88-vdW and 0.29 (25%) in RPBE. In rev-vdW-DF2, all of them were too strong. RPBE's error is mostly that of NH₃ and two alkanes, which it binds too weakly or not at all. In rev-vdW-DF2, 7 differences between them of over 0.2 eV (0.61 on average) were 25% off, and 100% had the right sign. So rev-vdW-DF2 missed our pass mark (0.2 eV and 25%, with differences under 50% off and 85% right in sign). Trends between faces are barely tested. No measured case had a halogen, a precursor or a large ligand, or was on Mo or a compound.", "In all 26 whole reactions that were checked against tabulated enthalpies (of metal halides, carbonyls and RuO₄), all four methods put the way from the gaseous precursor to the film too far uphill, by a mean 1.6 to 1.9 eV a molecule (47% to 57% of the mean size). Their spread doesn't show this error, and how it's shared among the steps is unknown.", "A random 75 early fragments were searched again, about three times as hard and from another seed. In rev-vdW-DF2 that found a state over 0.1 eV lower (3% of a mean formation energy) in 6 of them, by at most 0.8 eV. The larger ones among them had had about 50 to 65 starts on PET-MAD, where later ones have 112."], "first_starts_that_became_something_else_on_PET-MAD": {"Mo(C2H5)F3* + 2 F*": 51, "Mo(C2H5)F4* + F*": 36, "Mo(C2H5)F2* + 3 F*": 4, "MoF4* + C2H5* + F*": 1}, "outcome": "No minimum was found in which it stays whole. In rev-vdW-DF2 the lowest of its starts relaxed to Mo(C2H5)F3* + 2 F*.", "run_times": ["a search for a fragment's poses with the learned potential PET-MAD (77 atoms): 633 s on 16 vCPUs (AMD EPYC).", "relaxations with a learned potential, and not DFT (77 atoms): 35 s on one shared H100.", "rev-vdW-DF2 relaxation of a slab, 6 runs (64 to 77 atoms): 29 to 1,017 s each on 16 vCPUs (AMD EPYC, Intel Xeon).", "rev-vdW-DF2 single point on a slab, with a search for lower electronic states, 2 runs (64 atoms): 20 to 281 s each on 16 vCPUs (AMD EPYC).", "r²SCAN+rVV10 single point on a slab, with a search for lower electronic states (64 atoms): 166 s on 16 vCPUs (AMD EPYC).", "optB88-vdW single point on a slab, with a search for lower electronic states (64 atoms): 41 s on 16 vCPUs (AMD EPYC).", "RPBE single point on a slab, with a search for lower electronic states (64 atoms): 45 s on 16 vCPUs (AMD EPYC)."]}